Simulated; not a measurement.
{"formula": "Li3GaF6", "space_group": "C2/c", "property": "electric field gradients and quadrupole couplings", "method": {"name": "r²SCAN", "program": "dft", "known_error": "In our tests on 74 crystals, 83 quadrupole couplings of various elements lay typically 10% from the measured ones, and within 25% four times in five, though small ones can be far off."}, "notes": ["The gradients are for atoms at rest. Vzz is the tensor's principal value of largest size. A coupling is the size of eQVzz/h, for the isotope's tabulated quadrupole moment Q (Stone, IAEA, INDC(NDS)-0833, 2021). A site's number counts its element's sites in the structure's order.", "The remaining notes are on the crystal's structure and ground state.", "The gap of a halide in r²SCAN is typically 25 to 35% too narrow, by our tests."], "caution": "Some of these results are doubtful; see the notes after them.", "structure": {"cell": {"a": 14.233, "b": 8.539, "c": 9.915, "beta": 95.56}, "sites": [["Li", "4e", 0, 0.1861, 0.25], ["Li", "8f", 0.0205, 0.3477, 0.5335], ["Li", "8f", 0.1418, 0.1498, 0.77], ["Li", "8f", 0.1688, 0.2949, 0.0506], ["Li", "8f", 0.2029, 0.1419, 0.4317], ["Ga", "4a", 0, 0, 0], ["Ga", "8f", 0.1612, 0.4969, 0.2936], ["F", "8f", 0.0727, 0.0048, 0.1671], ["F", "8f", 0.0735, 0.1642, 0.4338], ["F", "8f", 0.077, 0.1627, 0.938], ["F", "8f", 0.08, 0.4924, 0.9333], ["F", "8f", 0.0917, 0.3398, 0.1946], ["F", "8f", 0.0987, 0.3419, 0.6921], ["F", "8f", 0.2313, 0.3396, 0.8863], ["F", "8f", 0.2389, 0.3451, 0.3907], ["F", "8f", 0.2501, 0.0219, 0.8405]], "relaxed_in": "r²SCAN", "starting_structure": "a measured one from the Crystallography Open Database"}, "values": {"sites": {"Li1": {"Vzz_1e21_V_per_m2": 0.077, "asymmetry": 0.05, "isotope": "7Li", "quadrupole_coupling_size_MHz": 0.075, "highest_NQR_line_MHz": 0.037}, "Li2": {"Vzz_1e21_V_per_m2": 0.042, "asymmetry": 0.86, "isotope": "7Li", "quadrupole_coupling_size_MHz": 0.04, "highest_NQR_line_MHz": 0.023}, "Li3": {"Vzz_1e21_V_per_m2": 0.081, "asymmetry": 0.7, "isotope": "7Li", "quadrupole_coupling_size_MHz": 0.079, "highest_NQR_line_MHz": 0.042}, "Li4": {"Vzz_1e21_V_per_m2": -0.067, "asymmetry": 0.31, "isotope": "7Li", "quadrupole_coupling_size_MHz": 0.065, "highest_NQR_line_MHz": 0.033}, "Li5": {"Vzz_1e21_V_per_m2": -0.089, "asymmetry": 0.33, "isotope": "7Li", "quadrupole_coupling_size_MHz": 0.086, "highest_NQR_line_MHz": 0.044}, "Ga1": {"Vzz_1e21_V_per_m2": -3.25, "asymmetry": 0.65, "Vzz_axis": "towards a neighbouring F", "isotope": "69Ga", "quadrupole_coupling_size_MHz": 13.4, "highest_NQR_line_MHz": 7.18}, "Ga2": {"Vzz_1e21_V_per_m2": 1.51, "asymmetry": 0.48, "Vzz_axis": "at 89° to its shortest bond (to F)", "isotope": "69Ga", "quadrupole_coupling_size_MHz": 6.23, "highest_NQR_line_MHz": 3.24}, "F1": {"Vzz_1e21_V_per_m2": 9.27, "asymmetry": 0.4}, "F2": {"Vzz_1e21_V_per_m2": 6.4, "asymmetry": 0.25}, "F3": {"Vzz_1e21_V_per_m2": 7.39, "asymmetry": 0.35}, "F4": {"Vzz_1e21_V_per_m2": 8.85, "asymmetry": 0.21}, "F5": {"Vzz_1e21_V_per_m2": 9.01, "asymmetry": 0.3}, "F6": {"Vzz_1e21_V_per_m2": 8.83, "asymmetry": 0.31}, "F7": {"Vzz_1e21_V_per_m2": 8.51, "asymmetry": 0.13}, "F8": {"Vzz_1e21_V_per_m2": 8.04, "asymmetry": 0.09}, "F9": {"Vzz_1e21_V_per_m2": 7.14, "asymmetry": 0.11}}}, "ground_state": {"method": "r²SCAN", "program": "dft", "energy_above_hull_meV_per_atom": 0, "magnetic_order": "none"}, "notes_on_the_results": {"notes": ["By Löwdin's projections, Ga1's p orbital along the axis of Vzz holds 0.38 electrons, and the two across it 0.38 each on average; Ga2's p orbital along the axis of Vzz holds 0.37 electrons, and the two across it 0.38 each on average. These counts move charge from anions to cations, so they compare only between sites with like neighbours, and to about 0.03 electron. In our tests an imbalance of under 0.2 electron followed the gradient poorly.", "Where the asymmetry is near 1, Vzz's sign and axis say little."]}, "run_times": {"this_property": ["r²SCAN single point with electric field gradients (60 atoms, 72 k-points): 23 s on 16 vCPUs (Intel Xeon).", "r²SCAN single point (60 atoms, 72 k-points): 33 s on 16 vCPUs (Intel Xeon).", "Together these used 15 vCPU-minutes."]}}